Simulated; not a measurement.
{"material": "amorphous Er₀.₆Al₀.₄O₁.₀₉N₀.₂₇ on GaN", "family": "amorphous insulators on GaN and silicon carbide", "design": {"channel": "GaN", "host": "Er", "guest": "Al", "share": 0.4, "nitrogen": 0.2}, "what": "one periodic stack of amorphous Er₀.₆Al₀.₄O₁.₀₉N₀.₂₇ and GaN(0001), with two interfaces", "formula": "Al20Er30Ga120H18N136O60", "method": "Quenched from the melt with the learned potential PET-MAD, and partly relaxed in r²SCAN (our DFT code) with the channel's inner planes held. The barriers use this stack's line-up, HSE06 edges for the channel, and dielectric-dependent PBE0 edges for the vibrating glass. The channel is two mirrored halves, whose backs are capped with hydrogen and face each other across a gap.", "check_against_measurements": {"summary": "Barriers for holes were compared with 18 photoemission values from three groups, mostly of simple oxides on GaN. A change of insulator within one group's values was 0.63 eV off, against 1.03 eV for predicting no change, but among the metal oxides alone it was hardly better than predicting no change. Barriers for electrons failed the same check (1.6 eV off, no better than no change), and oxynitrides, the interface's own dipole and the other properties are unchecked.", "properties": {"barrier for holes": {"bar": "missed, with an error in a change of 0.63 eV, where 0.5 was allowed and predicting no change gives 1.03", "least_change_taken_as_resolved": "0.65 eV"}}, "failed": {"barrier for electrons": "an error in a change of 1.63 eV, against a bar of 0.50 and 1.60 for predicting no change"}}, "known_limit": "Against 12 measured cases on GaN and SiC, ten of this method's conduction edges were within about 0.8 eV, as often high as low. MgO's was about 3 eV too low, and that of an oxide of Al and Ti 1.5 eV too high. So a change in the barrier for electrons between insulators was no better than predicting none. Where our DFT code holds a lanthanide's 4f shell in the core, it uses pslibrary's PAW files with an added f projector. That projector was set by agreement with VASP, so a repeat in VASP isn't wholly independent.", "caveats": ["The learned potential treated Er as Y. DFT has Er with its 4f shell in the core, so the edges leave out any 4f levels.", "By our own rule, a cell is partly crystallised if its cations' strongest Bragg peak is over half a perfect crystal's. Glassy ones have 0.15 to 0.4 of it, and some lie between.", "The hybrid's gaps of these glasses can miss those of real films by about 2 eV either way. Silica's is 9.9 eV against a measured 8.9 (Afanas'ev and Stesmans, 2000), and MgO's barriers on GaN are 2.3 eV for holes and 0.1 for electrons, against a measured 1.2 and 2.8 (Supardan and colleagues, 2019)."], "quench_ps": 13.8, "partly_crystallised": false, "strongest_bragg_peak_of_the_cations": 0.226, "barriers_ev": {"electrons": 0.942, "holes": 0.509}, "r2scan_gap_at_one_k_point_ev": 1.934, "largest_force_left_ev_angstrom": 0.065, "structure_from_learned_potential": {"lattice_angstrom": [[9.567, 5.524, 0.0], [-9.567, 5.524, 0.0], [0.0, 0.0, 47.818]], "sites_fractional": [["Ga", 0.0024, 0.4997, 0.5857], ["Ga", 0.1626, 0.8342, 0.587], ["Ga", 0.9974, 0.9968, 0.5876], ["Ga", 0.1662, 0.3301, 0.589], ["Ga", 0.3365, 0.6705, 0.5856], ["Ga", 0.333, 0.1684, 0.5851], ["Ga", 0.5031, 0.5007, 0.5873], ["Ga", 0.6639, 0.8279, 0.5889], ["Ga", 0.4992, 0.0008, 0.5867], ["Ga", 0.6646, 0.334, 0.5873], ["Ga", 0.8327, 0.6661, 0.583], ["Ga", 0.8315, 0.1647, 0.5898], ["N", 0.1693, 0.6694, 0.5734], ["N", 0.3325, 0.9993, 0.5737], ["N", 0.1641, 0.165, 0.5731], ["N", 0.3334, 0.5013, 0.5749], ["N", 0.5002, 0.8355, 0.5735], ["N", 0.4996, 0.3339, 0.573], ["N", 0.6646, 0.6657, 0.5724], ["N", 0.8304, 0.9979, 0.5744], ["N", 0.6657, 0.1669, 0.5744], ["N", 0.834, 0.4967, 0.5731], ["N", 0.0002, 0.8344, 0.572], ["N", 0.9995, 0.3305, 0.5742], ["Ga", 0.1671, 0.6673, 0.5323], ["Ga", 0.3334, 0.9997, 0.5325], ["Ga", 0.1656, 0.1663, 0.5326], ["Ga", 0.333, 0.4995, 0.5331], ["Ga", 0.5008, 0.8339, 0.5325], ["Ga", 0.5003, 0.3337, 0.5323], ["Ga", 0.6657, 0.667, 0.5321], ["Ga", 0.833, 0.9998, 0.5335], ["Ga", 0.6673, 0.1668, 0.5331], ["Ga", 0.8333, 0.4988, 0.5322], ["Ga", 0.0007, 0.8346, 0.5318], ["Ga", 0.9997, 0.3319, 0.5332], ["N", 0.0, 0.5, 0.5191], ["N", 0.1667, 0.8333, 0.5191], ["N", 0.0, 0.0, 0.5191], ["N", 0.1667, 0.3333, 0.5191], ["N", 0.3333, 0.6667, 0.5191], ["N", 0.3333, 0.1667, 0.5191], ["N", 0.5, 0.5, 0.5191], ["N", 0.6667, 0.8333, 0.5191], ["N", 0.5, 0.0, 0.5191], ["N", 0.6667, 0.3333, 0.5191], ["N", 0.8333, 0.6667, 0.5191], ["N", 0.8333, 0.1667, 0.5191], ["Ga", 0.0, 0.5, 0.4781], ["Ga", 0.1667, 0.8333, 0.4781], ["Ga", 0.0, 0.0, 0.4781], ["Ga", 0.1667, 0.3333, 0.4781], ["Ga", 0.3333, 0.6667, 0.4781], ["Ga", 0.3333, 0.1667, 0.4781], ["Ga", 0.5, 0.5, 0.4781], ["Ga", 0.6667, 0.8333, 0.4781], ["Ga", 0.5, 0.0, 0.4781], ["Ga", 0.6667, 0.3333, 0.4781], ["Ga", 0.8333, 0.6667, 0.4781], ["Ga", 0.8333, 0.1667, 0.4781], ["N", 0.1667, 0.6667, 0.4647], ["N", 0.3333, 1.0, 0.4647], ["N", 0.1667, 0.1667, 0.4647], ["N", 0.3333, 0.5, 0.4647], ["N", 0.5, 0.8333, 0.4647], ["N", 0.5, 0.3333, 0.4647], ["N", 0.6667, 0.6667, 0.4647], ["N", 0.8333, 1.0, 0.4647], ["N", 0.6667, 0.1667, 0.4647], ["N", 0.8333, 0.5, 0.4647], ["N", 0.0, 0.8333, 0.4647], ["N", 1.0, 0.3333, 0.4647], ["Ga", 0.1667, 0.6667, 0.4238], ["Ga", 0.3333, 1.0, 0.4238], ["Ga", 0.1667, 0.1667, 0.4238], ["Ga", 0.3333, 0.5, 0.4238], ["Ga", 0.5, 0.8333, 0.4238], ["Ga", 0.5, 0.3333, 0.4238], ["Ga", 0.6667, 0.6667, 0.4238], ["Ga", 0.8333, 1.0, 0.4238], ["Ga", 0.6667, 0.1667, 0.4238], ["Ga", 0.8333, 0.5, 0.4238], ["Ga", 0.0, 0.8333, 0.4238], ["Ga", 1.0, 0.3333, 0.4238], ["N", 0.0, 0.5, 0.4104], ["N", 0.1667, 0.8333, 0.4104], ["N", 0.0, 0.0, 0.4104], ["N", 0.1667, 0.3333, 0.4104], ["N", 0.3333, 0.6667, 0.4104], ["N", 0.3333, 0.1667, 0.4104], ["N", 0.5, 0.5, 0.4104], ["N", 0.6667, 0.8333, 0.4104], ["N", 0.5, 0.0, 0.4104], ["N", 0.6667, 0.3333, 0.4104], ["N", 0.8333, 0.6667, 0.4104], ["N", 0.8333, 0.1667, 0.4104], ["Ga", 0.0, 0.5, 0.3695], ["Ga", 0.1667, 0.8333, 0.3695], ["Ga", 0.0, 0.0, 0.3695], ["Ga", 0.1667, 0.3333, 0.3695], ["Ga", 0.3333, 0.6667, 0.3695], ["Ga", 0.3333, 0.1667, 0.3695], ["Ga", 0.5, 0.5, 0.3695], ["Ga", 0.6667, 0.8333, 0.3695], ["Ga", 0.5, 0.0, 0.3695], ["Ga", 0.6667, 0.3333, 0.3695], ["Ga", 0.8333, 0.6667, 0.3695], ["Ga", 0.8333, 0.1667, 0.3695], ["N", 0.1667, 0.6667, 0.3561], ["N", 0.3333, 1.0, 0.3561], ["N", 0.1667, 0.1667, 0.3561], ["N", 0.3333, 0.5, 0.3561], ["N", 0.5, 0.8333, 0.3561], ["N", 0.5, 0.3333, 0.3561], ["N", 0.6667, 0.6667, 0.3561], ["N", 0.8333, 1.0, 0.3561], ["N", 0.6667, 0.1667, 0.3561], ["N", 0.8333, 0.5, 0.3561], ["N", 0.0, 0.8333, 0.3561], ["N", 1.0, 0.3333, 0.3561], ["H", 0.3333, 1.0, 0.3348], ["H", 0.1667, 0.1667, 0.3348], ["H", 0.3333, 0.5, 0.3348], ["H", 0.5, 0.8333, 0.3348], ["H", 0.6667, 0.6667, 0.3348], ["H", 0.6667, 0.1667, 0.3348], ["H", 0.8333, 0.5, 0.3348], ["H", 0.0, 0.8333, 0.3348], ["H", 1.0, 0.3333, 0.3348], ["Ga", 0.0026, 0.499, 0.9995], ["Ga", 0.1666, 0.8322, 0.9981], ["Ga", 0.0005, 0.0027, 0.0042], ["Ga", 0.1711, 0.3353, 0.9986], ["Ga", 0.3366, 0.667, 0.9994], ["Ga", 0.3347, 0.169, 0.9988], ["Ga", 0.51, 0.504, 0.9963], ["Ga", 0.6711, 0.8366, 0.9987], ["Ga", 0.5018, 0.9976, 0.0067], ["Ga", 0.6697, 0.3323, 0.0004], ["Ga", 0.8391, 0.6697, 0.0007], ["Ga", 0.8377, 0.1668, 0.0003], ["N", 0.1685, 0.6678, 0.0126], ["N", 0.3341, 0.0001, 0.0122], ["N", 0.1713, 0.171, 0.0139], ["N", 0.341, 0.5011, 0.0123], ["N", 0.5006, 0.8312, 0.0141], ["N", 0.5027, 0.3337, 0.0124], ["N", 0.6709, 0.6692, 0.013], ["N", 0.8328, 0.002, 0.0153], ["N", 0.6693, 0.1658, 0.0133], ["N", 0.837, 0.4992, 0.0137], ["N", 0.0047, 0.8352, 0.014], ["N", 0.0036, 0.3338, 0.0131], ["Ga", 0.167, 0.6668, 0.0537], ["Ga", 0.3314, 0.0, 0.0544], ["Ga", 0.1679, 0.1686, 0.0545], ["Ga", 0.335, 0.4997, 0.0533], ["Ga", 0.5002, 0.831, 0.055], ["Ga", 0.5002, 0.3343, 0.0535], ["Ga", 0.6666, 0.6665, 0.0536], ["Ga", 0.8323, 0.9998, 0.0551], ["Ga", 0.6688, 0.1683, 0.055], ["Ga", 0.8344, 0.5003, 0.0543], ["Ga", 0.0003, 0.8327, 0.0546], ["Ga", 0.0013, 0.3337, 0.054], ["N", 0.0, 0.5, 0.0677], ["N", 0.1667, 0.8333, 0.0677], ["N", 0.0, 0.0, 0.0677], ["N", 0.1667, 0.3333, 0.0677], ["N", 0.3333, 0.6667, 0.0677], ["N", 0.3333, 0.1667, 0.0677], ["N", 0.5, 0.5, 0.0677], ["N", 0.6667, 0.8333, 0.0677], ["N", 0.5, 0.0, 0.0677], ["N", 0.6667, 0.3333, 0.0677], ["N", 0.8333, 0.6667, 0.0677], ["N", 0.8333, 0.1667, 0.0677], ["Ga", 0.0, 0.5, 0.1086], ["Ga", 0.1667, 0.8333, 0.1086], ["Ga", 0.0, 0.0, 0.1086], ["Ga", 0.1667, 0.3333, 0.1086], ["Ga", 0.3333, 0.6667, 0.1086], ["Ga", 0.3333, 0.1667, 0.1086], ["Ga", 0.5, 0.5, 0.1086], ["Ga", 0.6667, 0.8333, 0.1086], ["Ga", 0.5, 0.0, 0.1086], ["Ga", 0.6667, 0.3333, 0.1086], ["Ga", 0.8333, 0.6667, 0.1086], ["Ga", 0.8333, 0.1667, 0.1086], ["N", 0.1667, 0.6667, 0.122], ["N", 0.3333, 1.0, 0.122], ["N", 0.1667, 0.1667, 0.122], ["N", 0.3333, 0.5, 0.122], ["N", 0.5, 0.8333, 0.122], ["N", 0.5, 0.3333, 0.122], ["N", 0.6667, 0.6667, 0.122], ["N", 0.8333, 1.0, 0.122], ["N", 0.6667, 0.1667, 0.122], ["N", 0.8333, 0.5, 0.122], ["N", 0.0, 0.8333, 0.122], ["N", 1.0, 0.3333, 0.122], ["Ga", 0.1667, 0.6667, 0.1629], ["Ga", 0.3333, 1.0, 0.1629], ["Ga", 0.1667, 0.1667, 0.1629], ["Ga", 0.3333, 0.5, 0.1629], ["Ga", 0.5, 0.8333, 0.1629], ["Ga", 0.5, 0.3333, 0.1629], ["Ga", 0.6667, 0.6667, 0.1629], ["Ga", 0.8333, 1.0, 0.1629], ["Ga", 0.6667, 0.1667, 0.1629], ["Ga", 0.8333, 0.5, 0.1629], ["Ga", 0.0, 0.8333, 0.1629], ["Ga", 1.0, 0.3333, 0.1629], ["N", 0.0, 0.5, 0.1763], ["N", 0.1667, 0.8333, 0.1763], ["N", 0.0, 0.0, 0.1763], ["N", 0.1667, 0.3333, 0.1763], ["N", 0.3333, 0.6667, 0.1763], ["N", 0.3333, 0.1667, 0.1763], ["N", 0.5, 0.5, 0.1763], ["N", 0.6667, 0.8333, 0.1763], ["N", 0.5, 0.0, 0.1763], ["N", 0.6667, 0.3333, 0.1763], ["N", 0.8333, 0.6667, 0.1763], ["N", 0.8333, 0.1667, 0.1763], ["Ga", 0.0, 0.5, 0.2173], ["Ga", 0.1667, 0.8333, 0.2173], ["Ga", 0.0, 0.0, 0.2173], ["Ga", 0.1667, 0.3333, 0.2173], ["Ga", 0.3333, 0.6667, 0.2173], ["Ga", 0.3333, 0.1667, 0.2173], ["Ga", 0.5, 0.5, 0.2173], ["Ga", 0.6667, 0.8333, 0.2173], ["Ga", 0.5, 0.0, 0.2173], ["Ga", 0.6667, 0.3333, 0.2173], ["Ga", 0.8333, 0.6667, 0.2173], ["Ga", 0.8333, 0.1667, 0.2173], ["N", 0.1667, 0.6667, 0.2306], ["N", 0.3333, 1.0, 0.2306], ["N", 0.1667, 0.1667, 0.2306], ["N", 0.3333, 0.5, 0.2306], ["N", 0.5, 0.8333, 0.2306], ["N", 0.5, 0.3333, 0.2306], ["N", 0.6667, 0.6667, 0.2306], ["N", 0.8333, 1.0, 0.2306], ["N", 0.6667, 0.1667, 0.2306], ["N", 0.8333, 0.5, 0.2306], ["N", 0.0, 0.8333, 0.2306], ["N", 1.0, 0.3333, 0.2306], ["H", 0.3333, 1.0, 0.252], ["H", 0.1667, 0.1667, 0.252], ["H", 0.3333, 0.5, 0.252], ["H", 0.5, 0.8333, 0.252], ["H", 0.6667, 0.6667, 0.252], ["H", 0.6667, 0.1667, 0.252], ["H", 0.8333, 0.5, 0.252], ["H", 0.0, 0.8333, 0.252], ["H", 1.0, 0.3333, 0.252], ["Er", 0.0048, 0.3447, 0.6508], ["N", 0.6518, 0.0707, 0.7324], ["O", 0.3322, 0.5202, 0.9178], ["O", 0.6076, 0.444, 0.7708], ["Er", 0.1012, 0.3153, 0.7199], ["O", 0.4643, 0.3195, 0.8929], ["O", 0.3936, 0.7706, 0.8862], ["O", 0.8426, 0.1662, 0.9608], ["O", 0.8962, 0.0022, 0.9157], ["O", 0.3362, 0.6633, 0.9611], ["Er", 0.8411, 0.3183, 0.9321], ["Al", 0.1721, 0.6781, 0.6383], ["N", 0.2329, 0.1546, 0.8486], ["N", 0.9694, 0.2585, 0.8365], ["Er", 0.6615, 0.4966, 0.8779], ["O", 0.8492, 0.2169, 0.893], ["Al", 0.9773, 0.8084, 0.6398], ["O", 0.404, 0.6425, 0.6936], ["Al", 0.4539, 0.5387, 0.7132], ["O", 0.15, 0.8356, 0.9595], ["O", 0.1707, 0.4065, 0.6807], ["O", 0.459, 0.8879, 0.7901], ["O", 0.7461, 0.3858, 0.8536], ["Al", 0.5131, 0.9968, 0.7051], ["O", 0.6506, 0.2118, 0.7984], ["Al", 0.1949, 0.5153, 0.9449], ["N", 0.6149, 0.9607, 0.6775], ["O", 0.8392, 0.6707, 0.6212], ["O", 0.504, 0.4606, 0.6849], ["O", 0.1254, 0.559, 0.9122], ["Er", 0.6929, 0.5267, 0.6504], ["O", 0.3175, 0.1567, 0.6242], ["Al", 0.4984, 0.0484, 0.8074], ["O", 0.9234, 0.1188, 0.6926], ["Er", 0.0495, 0.5192, 0.7665], ["Er", 0.374, 0.2385, 0.7006], ["O", 0.1846, 0.3597, 0.9597], ["O", 0.7981, 0.9063, 0.729], ["N", 0.326, 0.3767, 0.7329], ["Al", 0.0065, 0.7307, 0.8058], ["O", 0.1743, 0.6874, 0.6752], ["N", 0.176, 0.3196, 0.6286], ["O", 0.5669, 0.6416, 0.7398], ["Al", 0.8381, 0.0089, 0.95], ["O", 0.1933, 0.1568, 0.9047], ["O", 0.487, 0.9921, 0.6279], ["Er", 0.0901, 0.8934, 0.8588], ["O", 0.6902, 0.3399, 0.9619], ["O", 0.1595, 0.7551, 0.7833], ["N", 0.8241, 0.1657, 0.6296], ["Al", 0.164, 0.1535, 0.6383], ["O", 0.8462, 0.6966, 0.7894], ["Al", 0.852, 0.8499, 0.8965], ["O", 0.3093, 0.1616, 0.9606], ["O", 0.8327, 0.4016, 0.674], ["Er", 0.0131, 0.6642, 0.9318], ["O", 0.1634, 0.0826, 0.7373], ["Er", 0.6526, 0.8968, 0.766], ["Er", 0.8182, 0.981, 0.6484], ["Al", 0.2365, 0.0999, 0.812], ["O", 0.9026, 0.9347, 0.8628], ["O", 0.3095, 0.9892, 0.881], ["Er", 0.2379, 0.9243, 0.7518], ["O", 0.8506, 0.6475, 0.9626], ["Er", 0.123, 0.9991, 0.9384], ["Er", 0.3374, 0.3915, 0.8379], ["Er", 0.7681, 0.6399, 0.7486], ["O", 0.0469, 0.519, 0.6243], ["O", 0.3475, 0.8589, 0.7181], ["N", 0.0069, 0.9864, 0.6281], ["O", 0.4727, 0.1141, 0.6849], ["Al", 0.277, 0.6843, 0.7034], ["O", 0.3514, 0.055, 0.7961], ["Al", 0.324, 0.1593, 0.8809], ["Er", 0.3103, 0.9998, 0.6499], ["Er", 0.007, 0.1866, 0.7958], ["O", 0.9844, 0.0131, 0.9664], ["O", 0.5985, 0.7223, 0.7931], ["O", 0.3431, 0.6981, 0.631], ["Er", 0.5403, 0.6977, 0.9338], ["O", 0.5242, 0.0197, 0.8436], ["Er", 0.9645, 0.5971, 0.6992], ["Al", 0.2978, 0.7453, 0.8036], ["O", 0.8389, 0.4806, 0.7397], ["Al", 0.2765, 0.5937, 0.8917], ["O", 0.69, 0.6995, 0.8993], ["O", 0.4251, 0.1783, 0.7423], ["Al", 0.38, 0.8904, 0.8641], ["N", 0.1453, 0.8181, 0.6272], ["O", 0.0219, 0.4914, 0.96], ["O", 0.0225, 0.7847, 0.7323], ["Al", 0.702, 0.498, 0.9488], ["O", 0.9217, 0.7029, 0.8408], ["N", 0.6394, 0.8153, 0.6276], ["Er", 0.3592, 0.5086, 0.6514], ["O", 0.9996, 0.8243, 0.904], ["O", 0.9515, 0.5361, 0.8054], ["Al", 0.7529, 0.0179, 0.7086], ["Al", 0.2988, 0.2299, 0.7565], ["O", 0.8197, 0.9834, 0.7963], ["O", 0.9939, 0.3018, 0.7603], ["Er", 0.7158, 0.4589, 0.812], ["Er", 0.0136, 0.1651, 0.8776], ["O", 0.7903, 0.4907, 0.9171], ["Er", 0.67, 0.1971, 0.654], ["N", 0.2439, 0.5559, 0.8005], ["N", 0.9042, 0.7459, 0.6761], ["N", 0.2554, 0.2556, 0.7923], ["Er", 0.4468, 0.5227, 0.7781], ["O", 0.5143, 0.5, 0.6258], ["O", 0.6545, 0.3405, 0.626], ["N", 0.544, 0.5094, 0.9562], ["O", 0.1956, 0.1028, 0.6739], ["N", 0.5708, 0.5149, 0.8351], ["Er", 0.6534, 0.2651, 0.7528], ["Er", 0.3514, 0.3399, 0.9337], ["Er", 0.7509, 0.2004, 0.8517], ["Er", 0.9915, 0.9356, 0.7068], ["O", 0.2485, 0.7802, 0.8383], ["O", 0.1407, 0.5602, 0.7248], ["N", 0.674, 0.8662, 0.9608], ["Er", 0.7735, 0.7923, 0.8217], ["Al", 0.5198, 0.8588, 0.6431], ["O", 0.0813, 0.9266, 0.8113], ["Er", 0.0812, 0.4934, 0.8361], ["O", 0.2296, 0.4726, 0.8646]]}, "structure_after_r2scan": {"lattice_angstrom": [[9.567, 5.524, 0.0], [-9.567, 5.524, 0.0], [0.0, 0.0, 47.818]], "sites_fractional": [["Ga", 0.0032, 0.502, 0.5855], ["Ga", 0.162, 0.8359, 0.5877], ["Ga", 0.9964, 0.998, 0.5882], ["Ga", 0.1665, 0.3314, 0.5894], ["Ga", 0.3362, 0.672, 0.5862], ["Ga", 0.332, 0.1693, 0.5851], ["Ga", 0.5011, 0.5028, 0.5877], ["Ga", 0.6648, 0.8309, 0.5894], ["Ga", 0.4989, 0.0022, 0.5871], ["Ga", 0.6646, 0.3364, 0.5885], ["Ga", 0.8323, 0.6675, 0.5835], ["Ga", 0.8312, 0.1667, 0.5903], ["N", 0.1699, 0.6721, 0.5735], ["N", 0.3323, 0.0005, 0.5738], ["N", 0.1635, 0.1659, 0.5732], ["N", 0.3327, 0.503, 0.5749], ["N", 0.4999, 0.8368, 0.5738], ["N", 0.4998, 0.3361, 0.5736], ["N", 0.6642, 0.6671, 0.5728], ["N", 0.8308, 0.0006, 0.5745], ["N", 0.6652, 0.1693, 0.575], ["N", 0.8336, 0.4981, 0.5735], ["N", 0.9997, 0.8355, 0.5724], ["N", 0.9996, 0.3323, 0.5744], ["Ga", 0.1675, 0.6679, 0.5324], ["Ga", 0.3332, 0.9997, 0.5327], ["Ga", 0.1653, 0.1663, 0.5327], ["Ga", 0.3328, 0.4998, 0.5332], ["Ga", 0.5007, 0.8341, 0.5328], ["Ga", 0.5006, 0.3342, 0.5327], ["Ga", 0.6657, 0.6673, 0.5324], ["Ga", 0.8331, 0.0003, 0.5337], ["Ga", 0.6673, 0.1673, 0.5335], ["Ga", 0.833, 0.4989, 0.5324], ["Ga", 0.0007, 0.8348, 0.5321], ["Ga", 0.9997, 0.3318, 0.5334], ["N", 0.0, 0.5, 0.5191], ["N", 0.1667, 0.8333, 0.5191], ["N", 0.0, 0.0, 0.5191], ["N", 0.1667, 0.3333, 0.5191], ["N", 0.3333, 0.6667, 0.5191], ["N", 0.3333, 0.1667, 0.5191], ["N", 0.5, 0.5, 0.5191], ["N", 0.6667, 0.8333, 0.5191], ["N", 0.5, 0.0, 0.5191], ["N", 0.6667, 0.3333, 0.5191], ["N", 0.8333, 0.6667, 0.5191], ["N", 0.8333, 0.1667, 0.5191], ["Ga", 0.0, 0.5, 0.4781], ["Ga", 0.1667, 0.8333, 0.4781], ["Ga", 0.0, 0.0, 0.4781], ["Ga", 0.1667, 0.3333, 0.4781], ["Ga", 0.3333, 0.6667, 0.4781], ["Ga", 0.3333, 0.1667, 0.4781], ["Ga", 0.5, 0.5, 0.4781], ["Ga", 0.6667, 0.8333, 0.4781], ["Ga", 0.5, 0.0, 0.4781], ["Ga", 0.6667, 0.3333, 0.4781], ["Ga", 0.8333, 0.6667, 0.4781], ["Ga", 0.8333, 0.1667, 0.4781], ["N", 0.1667, 0.6667, 0.4647], ["N", 0.3333, 1.0, 0.4647], ["N", 0.1667, 0.1667, 0.4647], ["N", 0.3333, 0.5, 0.4647], ["N", 0.5, 0.8333, 0.4647], ["N", 0.5, 0.3333, 0.4647], ["N", 0.6667, 0.6667, 0.4647], ["N", 0.8333, 1.0, 0.4647], ["N", 0.6667, 0.1667, 0.4647], ["N", 0.8333, 0.5, 0.4647], ["N", 0.0, 0.8333, 0.4647], ["N", 1.0, 0.3333, 0.4647], ["Ga", 0.1667, 0.6667, 0.4238], ["Ga", 0.3333, 1.0, 0.4238], ["Ga", 0.1667, 0.1667, 0.4238], ["Ga", 0.3333, 0.5, 0.4238], ["Ga", 0.5, 0.8333, 0.4238], ["Ga", 0.5, 0.3333, 0.4238], ["Ga", 0.6667, 0.6667, 0.4238], ["Ga", 0.8333, 1.0, 0.4238], ["Ga", 0.6667, 0.1667, 0.4238], ["Ga", 0.8333, 0.5, 0.4238], ["Ga", 0.0, 0.8333, 0.4238], ["Ga", 1.0, 0.3333, 0.4238], ["N", 0.0, 0.5, 0.4104], ["N", 0.1667, 0.8333, 0.4104], ["N", 0.0, 0.0, 0.4104], ["N", 0.1667, 0.3333, 0.4104], ["N", 0.3333, 0.6667, 0.4104], ["N", 0.3333, 0.1667, 0.4104], ["N", 0.5, 0.5, 0.4104], ["N", 0.6667, 0.8333, 0.4104], ["N", 0.5, 0.0, 0.4104], ["N", 0.6667, 0.3333, 0.4104], ["N", 0.8333, 0.6667, 0.4104], ["N", 0.8333, 0.1667, 0.4104], ["Ga", 0.0, 0.5, 0.3695], ["Ga", 0.1667, 0.8333, 0.3695], ["Ga", 0.0, 0.0, 0.3695], ["Ga", 0.1667, 0.3333, 0.3695], ["Ga", 0.3333, 0.6667, 0.3695], ["Ga", 0.3333, 0.1667, 0.3695], ["Ga", 0.5, 0.5, 0.3695], ["Ga", 0.6667, 0.8333, 0.3695], ["Ga", 0.5, 0.0, 0.3695], ["Ga", 0.6667, 0.3333, 0.3695], ["Ga", 0.8333, 0.6667, 0.3695], ["Ga", 0.8333, 0.1667, 0.3695], ["N", 0.1667, 0.6667, 0.3561], ["N", 0.3333, 1.0, 0.3561], ["N", 0.1667, 0.1667, 0.3561], ["N", 0.3333, 0.5, 0.3561], ["N", 0.5, 0.8333, 0.3561], ["N", 0.5, 0.3333, 0.3561], ["N", 0.6667, 0.6667, 0.3561], ["N", 0.8333, 1.0, 0.3561], ["N", 0.6667, 0.1667, 0.3561], ["N", 0.8333, 0.5, 0.3561], ["N", 0.0, 0.8333, 0.3561], ["N", 1.0, 0.3333, 0.3561], ["H", 0.3333, 1.0, 0.3348], ["H", 0.1667, 0.1667, 0.3348], ["H", 0.3333, 0.5, 0.3348], ["H", 0.5, 0.8333, 0.3348], ["H", 0.6667, 0.6667, 0.3348], ["H", 0.6667, 0.1667, 0.3348], ["H", 0.8333, 0.5, 0.3348], ["H", 0.0, 0.8333, 0.3348], ["H", 1.0, 0.3333, 0.3348], ["Ga", 0.9997, 0.4967, 0.999], ["Ga", 0.1632, 0.8293, 0.9974], ["Ga", 0.998, 0.0003, 0.0029], ["Ga", 0.1686, 0.3341, 0.9982], ["Ga", 0.3346, 0.6651, 0.9991], ["Ga", 0.3312, 0.1666, 0.998], ["Ga", 0.5068, 0.5007, 0.9958], ["Ga", 0.6677, 0.8334, 0.9981], ["Ga", 0.4998, 0.996, 0.0061], ["Ga", 0.6673, 0.3299, 0.0002], ["Ga", 0.8356, 0.6664, 0.0], ["Ga", 0.8356, 0.1643, 0.9996], ["N", 0.1661, 0.6656, 0.0122], ["N", 0.3314, 0.9979, 0.0117], ["N", 0.1681, 0.1688, 0.0133], ["N", 0.3386, 0.499, 0.0121], ["N", 0.4985, 0.8295, 0.0139], ["N", 0.4998, 0.3306, 0.0121], ["N", 0.6683, 0.6661, 0.0127], ["N", 0.8312, 0.9998, 0.0147], ["N", 0.668, 0.164, 0.0132], ["N", 0.8349, 0.4971, 0.0135], ["N", 0.0018, 0.8329, 0.0134], ["N", 0.0011, 0.3318, 0.0127], ["Ga", 0.1665, 0.6666, 0.0534], ["Ga", 0.3309, 0.9998, 0.0541], ["Ga", 0.1673, 0.1682, 0.054], ["Ga", 0.3348, 0.4994, 0.0531], ["Ga", 0.5, 0.8308, 0.0548], ["Ga", 0.4996, 0.3339, 0.0533], ["Ga", 0.6663, 0.666, 0.0534], ["Ga", 0.8323, 0.9997, 0.0546], ["Ga", 0.6686, 0.168, 0.0548], ["Ga", 0.8343, 0.5002, 0.0541], ["Ga", 0.9999, 0.8325, 0.0542], ["Ga", 0.0009, 0.3335, 0.0537], ["N", 0.0, 0.5, 0.0677], ["N", 0.1667, 0.8333, 0.0677], ["N", 0.0, 0.0, 0.0677], ["N", 0.1667, 0.3333, 0.0677], ["N", 0.3333, 0.6667, 0.0677], ["N", 0.3333, 0.1667, 0.0677], ["N", 0.5, 0.5, 0.0677], ["N", 0.6667, 0.8333, 0.0677], ["N", 0.5, 0.0, 0.0677], ["N", 0.6667, 0.3333, 0.0677], ["N", 0.8333, 0.6667, 0.0677], ["N", 0.8333, 0.1667, 0.0677], ["Ga", 0.0, 0.5, 0.1086], ["Ga", 0.1667, 0.8333, 0.1086], ["Ga", 0.0, 0.0, 0.1086], ["Ga", 0.1667, 0.3333, 0.1086], ["Ga", 0.3333, 0.6667, 0.1086], ["Ga", 0.3333, 0.1667, 0.1086], ["Ga", 0.5, 0.5, 0.1086], ["Ga", 0.6667, 0.8333, 0.1086], ["Ga", 0.5, 0.0, 0.1086], ["Ga", 0.6667, 0.3333, 0.1086], ["Ga", 0.8333, 0.6667, 0.1086], ["Ga", 0.8333, 0.1667, 0.1086], ["N", 0.1667, 0.6667, 0.122], ["N", 0.3333, 1.0, 0.122], ["N", 0.1667, 0.1667, 0.122], ["N", 0.3333, 0.5, 0.122], ["N", 0.5, 0.8333, 0.122], ["N", 0.5, 0.3333, 0.122], ["N", 0.6667, 0.6667, 0.122], ["N", 0.8333, 1.0, 0.122], ["N", 0.6667, 0.1667, 0.122], ["N", 0.8333, 0.5, 0.122], ["N", 0.0, 0.8333, 0.122], ["N", 1.0, 0.3333, 0.122], ["Ga", 0.1667, 0.6667, 0.1629], ["Ga", 0.3333, 1.0, 0.1629], ["Ga", 0.1667, 0.1667, 0.1629], ["Ga", 0.3333, 0.5, 0.1629], ["Ga", 0.5, 0.8333, 0.1629], ["Ga", 0.5, 0.3333, 0.1629], ["Ga", 0.6667, 0.6667, 0.1629], ["Ga", 0.8333, 1.0, 0.1629], ["Ga", 0.6667, 0.1667, 0.1629], ["Ga", 0.8333, 0.5, 0.1629], ["Ga", 0.0, 0.8333, 0.1629], ["Ga", 1.0, 0.3333, 0.1629], ["N", 0.0, 0.5, 0.1763], ["N", 0.1667, 0.8333, 0.1763], ["N", 0.0, 0.0, 0.1763], ["N", 0.1667, 0.3333, 0.1763], ["N", 0.3333, 0.6667, 0.1763], ["N", 0.3333, 0.1667, 0.1763], ["N", 0.5, 0.5, 0.1763], ["N", 0.6667, 0.8333, 0.1763], ["N", 0.5, 0.0, 0.1763], ["N", 0.6667, 0.3333, 0.1763], ["N", 0.8333, 0.6667, 0.1763], ["N", 0.8333, 0.1667, 0.1763], ["Ga", 0.0, 0.5, 0.2173], ["Ga", 0.1667, 0.8333, 0.2173], ["Ga", 0.0, 0.0, 0.2173], ["Ga", 0.1667, 0.3333, 0.2173], ["Ga", 0.3333, 0.6667, 0.2173], ["Ga", 0.3333, 0.1667, 0.2173], ["Ga", 0.5, 0.5, 0.2173], ["Ga", 0.6667, 0.8333, 0.2173], ["Ga", 0.5, 0.0, 0.2173], ["Ga", 0.6667, 0.3333, 0.2173], ["Ga", 0.8333, 0.6667, 0.2173], ["Ga", 0.8333, 0.1667, 0.2173], ["N", 0.1667, 0.6667, 0.2306], ["N", 0.3333, 1.0, 0.2306], ["N", 0.1667, 0.1667, 0.2306], ["N", 0.3333, 0.5, 0.2306], ["N", 0.5, 0.8333, 0.2306], ["N", 0.5, 0.3333, 0.2306], ["N", 0.6667, 0.6667, 0.2306], ["N", 0.8333, 1.0, 0.2306], ["N", 0.6667, 0.1667, 0.2306], ["N", 0.8333, 0.5, 0.2306], ["N", 0.0, 0.8333, 0.2306], ["N", 1.0, 0.3333, 0.2306], ["H", 0.3333, 1.0, 0.252], ["H", 0.1667, 0.1667, 0.252], ["H", 0.3333, 0.5, 0.252], ["H", 0.5, 0.8333, 0.252], ["H", 0.6667, 0.6667, 0.252], ["H", 0.6667, 0.1667, 0.252], ["H", 0.8333, 0.5, 0.252], ["H", 0.0, 0.8333, 0.252], ["H", 1.0, 0.3333, 0.252], ["Er", 0.0043, 0.3531, 0.6503], ["N", 0.6388, 0.0601, 0.7338], ["O", 0.3262, 0.5166, 0.9173], ["O", 0.6016, 0.4369, 0.7724], ["Er", 0.0845, 0.3081, 0.7193], ["O", 0.4497, 0.3112, 0.8935], ["O", 0.389, 0.7684, 0.8855], ["O", 0.8374, 0.1596, 0.9601], ["O", 0.8799, 0.9896, 0.9141], ["O", 0.3341, 0.6597, 0.9608], ["Er", 0.836, 0.3138, 0.9323], ["Al", 0.1709, 0.6812, 0.6393], ["N", 0.2125, 0.1407, 0.8491], ["N", 0.9563, 0.2484, 0.8367], ["Er", 0.6412, 0.4802, 0.8766], ["O", 0.8425, 0.212, 0.8934], ["Al", 0.9743, 0.8095, 0.6408], ["O", 0.3908, 0.6368, 0.696], ["Al", 0.4367, 0.5291, 0.7152], ["O", 0.1406, 0.8282, 0.9588], ["O", 0.1618, 0.3997, 0.6809], ["O", 0.4541, 0.8818, 0.7923], ["O", 0.7389, 0.3784, 0.8541], ["Al", 0.5039, 0.9945, 0.7057], ["O", 0.6356, 0.2093, 0.7982], ["Al", 0.1913, 0.5149, 0.9442], ["N", 0.6087, 0.9601, 0.6781], ["O", 0.837, 0.6712, 0.6216], ["O", 0.4895, 0.4574, 0.6854], ["O", 0.1225, 0.5617, 0.912], ["Er", 0.6829, 0.5349, 0.6499], ["O", 0.3141, 0.1564, 0.6239], ["Al", 0.4871, 0.0451, 0.8078], ["O", 0.9133, 0.1037, 0.6949], ["Er", 0.069, 0.5157, 0.7697], ["Er", 0.3689, 0.2373, 0.7009], ["O", 0.1801, 0.3587, 0.9593], ["O", 0.7789, 0.8884, 0.7296], ["N", 0.3048, 0.3623, 0.7324], ["Al", 0.9983, 0.7151, 0.8056], ["O", 0.1599, 0.6738, 0.6757], ["N", 0.1766, 0.3224, 0.629], ["O", 0.5516, 0.6255, 0.7423], ["Al", 0.8305, 0.0004, 0.9489], ["O", 0.1789, 0.1532, 0.9051], ["O", 0.4864, 0.9962, 0.6282], ["Er", 0.0813, 0.8797, 0.8585], ["O", 0.6858, 0.3331, 0.9616], ["O", 0.1537, 0.7491, 0.7839], ["N", 0.8241, 0.1704, 0.6303], ["Al", 0.162, 0.1546, 0.6389], ["O", 0.8397, 0.6817, 0.7891], ["Al", 0.8412, 0.8356, 0.8959], ["O", 0.2998, 0.1562, 0.9599], ["O", 0.8448, 0.3895, 0.6746], ["Er", 0.0022, 0.6569, 0.9314], ["O", 0.147, 0.0639, 0.7385], ["Er", 0.6404, 0.8835, 0.7668], ["Er", 0.82, 0.9897, 0.6497], ["Al", 0.2181, 0.0872, 0.8122], ["O", 0.894, 0.9209, 0.8622], ["O", 0.2959, 0.9834, 0.8821], ["Er", 0.2207, 0.9139, 0.7518], ["O", 0.8421, 0.6381, 0.962], ["Er", 0.1191, 0.9922, 0.9375], ["Er", 0.3127, 0.3738, 0.8374], ["Er", 0.7556, 0.6279, 0.7486], ["O", 0.0495, 0.5238, 0.6237], ["O", 0.3331, 0.8568, 0.718], ["N", 0.0024, 0.9878, 0.6286], ["O", 0.4713, 0.1171, 0.6852], ["Al", 0.2626, 0.679, 0.7045], ["O", 0.3341, 0.0419, 0.7964], ["Al", 0.3075, 0.1522, 0.8811], ["Er", 0.3135, 0.0073, 0.6498], ["Er", 0.9965, 0.1826, 0.7956], ["O", 0.9795, 0.0053, 0.9648], ["O", 0.6033, 0.7184, 0.7951], ["O", 0.3431, 0.6998, 0.6321], ["Er", 0.5355, 0.6866, 0.9334], ["O", 0.515, 0.0218, 0.8445], ["Er", 0.9506, 0.5869, 0.7], ["Al", 0.2905, 0.7426, 0.8057], ["O", 0.7941, 0.4655, 0.7334], ["Al", 0.2715, 0.5916, 0.8911], ["O", 0.6795, 0.6841, 0.8992], ["O", 0.4129, 0.1751, 0.7424], ["Al", 0.3713, 0.89, 0.865], ["N", 0.1456, 0.8229, 0.6281], ["O", 0.0152, 0.4873, 0.9593], ["O", 0.0052, 0.7714, 0.7333], ["Al", 0.6937, 0.4888, 0.9478], ["O", 0.9168, 0.6895, 0.8405], ["N", 0.6454, 0.8267, 0.628], ["Er", 0.3513, 0.5073, 0.6534], ["O", 0.9923, 0.8165, 0.9037], ["O", 0.9441, 0.5212, 0.8045], ["Al", 0.7395, 0.0067, 0.7099], ["Al", 0.2791, 0.2191, 0.7565], ["O", 0.8193, 0.9791, 0.7937], ["O", 0.9911, 0.2992, 0.7609], ["Er", 0.7079, 0.4469, 0.8124], ["Er", 0.9977, 0.1466, 0.8774], ["O", 0.7826, 0.4816, 0.9164], ["Er", 0.6726, 0.203, 0.655], ["N", 0.2331, 0.5507, 0.8025], ["N", 0.8986, 0.7425, 0.6766], ["N", 0.2367, 0.2434, 0.7928], ["Er", 0.4565, 0.5151, 0.7821], ["O", 0.5088, 0.5083, 0.6263], ["O", 0.655, 0.3475, 0.6276], ["N", 0.5348, 0.5001, 0.9555], ["O", 0.198, 0.1042, 0.6738], ["N", 0.5421, 0.4785, 0.8341], ["Er", 0.636, 0.2593, 0.7528], ["Er", 0.3389, 0.3337, 0.9333], ["Er", 0.7415, 0.1939, 0.8534], ["Er", 0.9737, 0.9223, 0.709], ["O", 0.237, 0.7827, 0.8394], ["O", 0.1242, 0.5545, 0.7257], ["N", 0.6681, 0.8553, 0.96], ["Er", 0.794, 0.8041, 0.819], ["Al", 0.5208, 0.8632, 0.6436], ["O", 0.0609, 0.9135, 0.8117], ["Er", 0.0639, 0.4787, 0.8375], ["O", 0.2189, 0.4683, 0.8642]]}, "definitions": "The barrier for holes is the channel's valence edge less the insulator's, and that for electrons is the insulator's conduction edge less the channel's. By our own rule, the glass's valence edge passes over one filled level for every 20 anions, which in oxides usually puts it 0.2 to 0.7 eV under the highest, and with nitrogen can put it further. Its conduction edge passes over up to as many empty levels that are spread over fewer than ten atoms.", "run_times": ["r²SCAN and HSE06 on the channel's crystal in our DFT code (4 atoms): 11 s on 16 vCPUs (Intel Xeon).", "melt, quench and vibrations of the glass with PET-MAD, 6 runs (111 atoms): 1,157 to 2,436 s each on 4 vCPUs (AMD EPYC, Intel Xeon).", "r²SCAN relaxation of the glass in our DFT code, 6 runs (111 atoms): 177 to 427 s each on 16 vCPUs (AMD EPYC, Intel Xeon).", "levels of the glass in our DFT code, once with HSE06 and twice with dielectric-dependent PBE0, 6 runs (111 atoms): 336 to 546 s each on 16 vCPUs (Intel Xeon).", "melt and quench of the insulator on the channel with PET-MAD, 10 runs (294 atoms): 498 to 1,694 s each on 16 vCPUs (AMD EPYC, Intel Xeon).", "r²SCAN relaxation of the stack in our DFT code, 10 runs (384 atoms): 398 to 1,455 s each on 16 vCPUs (Intel Xeon)."]}